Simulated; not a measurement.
{"formula": "Pb2GdAl3O8", "space_group": "Pn-3m", "property": "effective masses", "method": {"name": "r²SCAN without spin–orbit coupling or phonons, as the bare bands' conductivity masses, averaged over each edge's carriers at 300 K", "program": "The DFT code and BoltzTraP2 26.3.1", "known_error": "We have no test on magnets, whose masses depend strongly on the functional."}, "notes": ["The distance to the next band is the least at one k-point, among the states within 0.1 eV of the edge.", "A density-of-states mass is that of one band with both spins which would hold as many carriers.", "Spin–orbit coupling on its heavy atoms can change the masses markedly.", "The moments are held in their order, which a real crystal may have lost at 300 K. Another order, even of nearly the same energy, can halve or double a heavy mass.", "The remaining notes are on the crystal's structure and ground state.", "The gap in r²SCAN is typically 20 to 30% too narrow, by our tests.", "With spin–orbit coupling a gap in r²SCAN is usually too narrow, so it needn't be nearer the real one than the gap without.", "r²SCAN can choose the wrong magnetic order, or give one to a crystal that really has none."], "caution": "The crystal's structure or ground state is in some doubt; see the notes after the results.", "values": {"electron_mass_mₑ": 0.78, "electron_density_of_states_mass_mₑ": 1.3, "effective_density_of_conduction_states_at_300_K_per_cm3": 3.7e+19, "conduction_bottom_at": "R", "distance_to_the_next_conduction_band_of_its_spin_eV": 0.0, "distance_to_the_conduction_bottom_of_the_other_spin_eV": 0.03, "hole_mass_mₑ": 2.9, "hole_density_of_states_mass_mₑ": 4.1, "effective_density_of_valence_states_at_300_K_per_cm3": 2e+20, "valence_top_at": "Γ", "distance_to_the_next_valence_band_of_its_spin_eV": 0.0, "distance_to_the_valence_top_of_the_other_spin_eV": 0.06}, "structure": {"origin_choice": 2, "cell": {"a": 9.484}, "sites": [["Pb", "8e", 0.3836, 0.3836, 0.3836], ["Gd", "4b", 0, 0, 0], ["Al", "12f", 0.5, 0.25, 0.75], ["O", "8e", 0.1393, 0.1393, 0.1393], ["O", "24k", 0.0923, 0.0923, 0.7641]], "relaxed_in": "r²SCAN", "starting_structure": "a measured one from the Crystallography Open Database"}, "ground_state": {"method": "r²SCAN", "program": "dft", "energy_above_hull_meV_per_atom": 22, "magnetic_order": "ferromagnetic", "kind_of_order_is_decided_in_this_method": false}, "notes_on_the_results": {"notes": ["Three bands of one spin meet at the conduction bottom, to within 5 meV.", "Three bands of one spin meet at the valence top, to within 5 meV.", "The remaining notes are on the crystal's structure and ground state.", "The magnetic order is undecided, since the lowest states are too close to rank with confidence.", "The ground state's band edges weren't searched for again with spin–orbit coupling, so its gap with that may be too wide."]}, "run_times": {"this_property": ["r²SCAN single point with band energies, 8 runs (56 atoms, 54 k-points, spin-polarised): from 36 s (bands at 8 k-points) to 4.2 min (bands at 160 k-points) on 16 vCPUs (AMD EPYC), summing to 21 min.", "BoltzTraP2, band interpolation and Boltzmann transport (56 atoms, 23 bands, 179 irreducible k-points): 5 s on 4 vCPUs (AMD EPYC).", "Together these used 5.7 vCPU-hours."]}}